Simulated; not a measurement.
{"formula": "K3Nd3US8", "space_group": "R-3m", "property": "effective masses", "method": {"name": "r²SCAN+rVV10 without spin–orbit coupling or phonons, as the bare bands' conductivity masses, averaged over each edge's carriers at 300 K", "program": "Our DFT code and BoltzTraP2 26.3.1 (and our DFT code for the ground state's spin–orbit coupling)"}, "notes": ["A carrier's mass is the harmonic mean over directions.", "The distance to the next band is the least at one k-point, among the states within 0.1 eV of the edge.", "The masses are averaged over magnetic domains.", "Real 4f levels, which are left out, can lie within the gap, and then take the place of a band edge.", "The moments are held in their order, which a real crystal may have lost at 300 K. Another order, even of nearly the same energy, can halve or double a heavy mass.", "Values are capped at 50 mₑ. A heavier mass is only rough, and the interpolation's noise can make it far too light.", "In reality an actinide's 5f bands are much changed by spin–orbit coupling and by correlation, which are left out, so the figures for any edge that is made of them are only a rough guide.", "The remaining notes are on the crystal's structure and ground state.", "Nd is calculated as trivalent, with its 4f electrons held in the core, so their moment and levels are left out. Its PAW file is pslibrary's, regenerated with an added f projector that was set by agreement with VASP.", "A partly filled 5f shell has several states in r²SCAN, and a calculation can end in one that is up to 0.1 eV per atom above the lowest, with another gap and another ranking of the magnetic orders.", "The ground state's moments on uranium are the spins alone, without the orbital moments that spin–orbit coupling brings. The real moments on uranium, and their order, may be quite different, or they may vanish.", "r²SCAN puts the filled 5f levels of uranium too high and the empty ones too low, so the real gap may be much wider than r²SCAN's.", "r²SCAN+rVV10 can choose the wrong magnetic order, or give one to a crystal that really has none."], "caution": "Some of these results are doubtful; see the notes after them.", "structure": {"cell": {"a": 8.278, "c": 22.02}, "sites": [["K", "9d", 0.5, 0, 0.5], ["Nd", "9e", 0.5, 0, 0], ["U", "3a", 0, 0, 0], ["S", "6c", 0, 0, 0.2632], ["S", "18h", 0.1602, 0.8398, 0.067]], "relaxed_in": "r²SCAN+rVV10", "starting_structure": "a calculated one from the Alexandria database"}, "values": {"electron_mass_mₑ": "over 50", "electron_masses_by_direction_mₑ": {"in the ab plane": "over 50", "along c": "over 50"}, "electron_density_of_states_mass_mₑ": 14, "effective_density_of_conduction_states_at_300_K_per_cm3": 1.3e+21, "distance_to_the_next_conduction_band_of_its_spin_eV": 0.14, "hole_mass_mₑ": 4.9, "hole_masses_by_direction_mₑ": {"in the ab plane": 3.3, "along c": "over 50"}, "hole_density_of_states_mass_mₑ": 5.6, "effective_density_of_valence_states_at_300_K_per_cm3": 3.4e+20, "distance_to_the_next_valence_band_of_its_spin_eV": 0.27}, "ground_state": {"method": "r²SCAN+rVV10", "program": "Our DFT code, and our DFT code for spin–orbit coupling", "energy_above_hull_meV_per_atom": 30, "magnetic_order_without_4f_moments": "antiferromagnetic"}, "notes_on_the_results": {"notes": ["Electrons: 70 mₑ in the ab plane and 620 along c, with a harmonic mean of 100. Their density-of-states mass, with all bands and valleys, is 13.5 mₑ. At the edge's own wavevector, the next band of its spin lies 0.17 eV higher. Among the states within 0.1 eV of the edge, that vertical distance falls to about 0.14 eV.", "Holes: 3.27 mₑ in the ab plane and 200 along c, with a harmonic mean of 4.87. Their density-of-states mass, with all bands and valleys, is 5.65 mₑ. At the edge's own wavevector, the next band of its spin lies 0.35 eV lower. Among the states within 0.1 eV of the edge, that vertical distance falls to about 0.27 eV.", "The gap of these bands, 0.76 eV, is well under HSE06's, 2.59, so their edges may be other states than the real ones, or have other shapes.", "The magnetic cell is twice as large as the crystal's primitive cell. That folds the bands, so the next band can be the same one, brought from another wavevector.", "The remaining notes are on the crystal's structure and ground state.", "In its magnetic order, a distortion shifts atoms by up to 0.01 Å, which is averaged out in the structure that is given.", "The earlier builds can't add it with PAW files that hold 4f electrons in the core. The runs started from the ground state's moments, but not from its filling of the f orbitals, and may have ended in another. The two runs' gaps are 0.86 eV with the coupling and 0.86 eV without it, and the gap that is given adds that change to the ground state's own. The run with the coupling was started afresh, and also from the state without it. They ended up to 0.8 meV per atom apart, and the lowest is given, though there may be lower states. That one has probably filled other f orbitals than the run without the coupling, so its changes include that. The spins' common axis was held where it started, and another may be lower in energy."], "on_the_method": {"known_error": "We have no test on magnets or on bands as narrow as its electrons' and holes', whose masses depend strongly on the functional, and whose real carriers often hop as small polarons."}}, "run_times": {"this_property": ["Our DFT code, r²SCAN+rVV10 single point with band energies, 5 runs (30 atoms, 48 k-points, spin-polarised): from 63 s (bands at 24 k-points) to 2.2 min (bands at 176 k-points) on 16 vCPUs, summing to 9.4 min.", "BoltzTraP2, band interpolation and Boltzmann transport (30 atoms, 12 bands, 268 irreducible k-points): 3 s on 4 vCPUs (AMD EPYC).", "Together these used 2.5 vCPU-hours."]}}